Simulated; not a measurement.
{"formula": "Cu0.75Ag0.25InTe2", "space_group": "I-42d", "property": "random alloy", "of": {"alloy": "Cu1-xAgxInTe2", "x": 0.25}, "method": {"name": "r²SCAN+rVV10 on a special quasirandom cell of 80 atoms, at 0 K and without the entropy of mixing; the gap is HSE06's without spin–orbit coupling, self-consistent on one k-point, plus what a dense mesh adds in the end members, and with degenerate band edges averaged", "program": "The DFT code, and icet 4.0 for the arrangement", "known_error": "In our tests on 14 alloys of tetrahedral semiconductors, the gap (with spin–orbit coupling, where that was calculated) was on average 0.2 eV narrower than the measured one (mostly at low temperature); outside the nitrides the bowing was on average 0.1 eV off, and usually too small; and six alloys' interaction parameters lay on average 0.03 eV from those fitted to phase diagrams, usually above."}, "notes": ["The gap with spin–orbit coupling is HSE06's, less the 0.18 eV that the coupling takes from the end members' gaps in r²SCAN+rVV10, in proportion.", "The distances are means over each shared site's 4 nearest atoms.", "The formation energy is relative to fcc Ag, fcc Cu, fcc In and trigonal Te."], "structure": {"cell": {"a": 6.258, "c": 12.533}, "sites": [[{"Cu": 0.75, "Ag": 0.25}, "4a", 0, 0, 0], ["In", "4b", 0, 0, 0.5], ["Te", "8d", 0.2232, 0.25, 0.125]], "relaxed_in": "r²SCAN+rVV10", "starting_structure": "one between the relaxed CuInTe2 and AgInTe2, both begun in the structure of CuInTe2, which is a measured one from the Crystallography Open Database"}, "values": {"band_gap_eV": 1.0, "band_gap_with_spin_orbit_eV": 0.82, "gap_type": "direct", "valence_top_at": "Γ", "conduction_bottom_at": "Γ", "bowing_at_this_x_eV": 0.06, "end_members_gaps_in_this_structure_eV": {"CuInTe2": 1.02, "AgInTe2": 0.99}, "mixing_energy_meV_per_atom": 3.3, "interaction_parameter_eV_per_shared_site": 0.07, "formation_energy_eV_per_atom": -0.327, "density_g_per_cm3": 6.02, "volume_Å3_per_atom": 30.67, "volume_above_vegards_law_percent": 0.0, "mean_nearest_neighbour_distances_Å": {"Cu–Te": 2.58, "Ag–Te": 2.75}}, "ground_state": {"method": "r²SCAN+rVV10", "program": "dft", "energy_above_hull_meV_per_atom": 3}, "notes_on_the_results": {"notes": ["The structure is the supercell's average, in CuInTe2's symmetry, and the atoms lie up to 0.20 Å from its sites. A learned potential took the relaxation's first steps, and DFT finished it.", "Another structure of this formula, one from the Materials Project in space group P1, lies 1 meV per atom below the crystal, which counts as a tie, and has nearly the same volume."]}, "run_times": {"this_property": ["r²SCAN+rVV10 single point, 4 runs (8 atoms): from 10 s (75 k-points) to 15 s (6×6×6 k-mesh) on 4 vCPUs (AMD EPYC), summing to 52 s.", "r²SCAN+rVV10 relaxation (8 atoms, 75 k-points, 5 steps): 15 s on 4 vCPUs (AMD EPYC).", "r²SCAN+rVV10 single point with band energies, 2 runs (8 atoms, 5×5×5 k-mesh): 13 s (bands at 3 k-points) and 25 s (bands at 61 k-points) on 4 vCPUs (AMD EPYC).", "r²SCAN+rVV10+SOC single point with band energies, 2 runs (8 atoms, 75 k-points): 14 s (bands at 9 k-points) and 21 s (with a search for the band edges over many further k-points) on 16 vCPUs.", "The learned potential PET-MAD, first guess at the structure, which DFT may not use (8 atoms): 9 s on 4 vCPUs (AMD EPYC).", "r²SCAN+rVV10 single point, 7 runs (8 atoms): from 13 s (147 k-points) to 21 s (80 k-points) on 4 vCPUs (Intel Xeon), summing to 1.9 min.", "r²SCAN+rVV10 relaxation, 2 runs (8 atoms): 12 s (36 k-points, 4 steps) and 17 s (75 k-points, 6 steps) on 4 vCPUs (Intel Xeon).", "r²SCAN+rVV10 relaxation (80 atoms, 2×2×2 k-mesh, 5 steps): 76 s on 16 vCPUs (AMD EPYC).", "r²SCAN+rVV10 single point with band energies, 2 runs: 5 s (8 atoms, 5×5×5 k-mesh, bands at 61 k-points) and 15 s (80 atoms, 1 k-point, bands at 1 k-point) on 16 vCPUs (AMD EPYC).", "r²SCAN+rVV10 single point with band energies, 3 runs (8 atoms): from 8 s (10 k-points, bands at 2 k-points) to 11 s (5×5×5 k-mesh, bands at 3 k-points) on 4 vCPUs (Intel Xeon), summing to 28 s.", "The learned potential PET-MAD, relaxations of the shaken end members, with the choice of their supercell (80 atoms): 46 s on 4 vCPUs (AMD EPYC).", "HSE06 single point with band energies, 4 runs (8 atoms, bands at 2 k-points): from 11 s (10 k-points) to 38 s (75 k-points) on 16 vCPUs, summing to 79 s.", "icet and the learned potential PET-MAD, search for a special quasirandom structure, and its relaxation to start DFT from (80 atoms): 58 s on 4 vCPUs (AMD EPYC).", "r²SCAN+rVV10+SOC single point with band energies, 2 runs (8 atoms, 10 k-points, bands at 2 k-points): 23 to 25 s each on 4 vCPUs (Intel Xeon).", "HSE06 single point with unfolded bands (80 atoms, 1 k-point, bands at 1 k-point): 26 min on 32 vCPUs (Intel Xeon).", "Together these used 15 vCPU-hours.", "Of these, the runs added for a random alloy's supercell (methods run: r²SCAN+rVV10, a learned potential, HSE06, r²SCAN+rVV10+SOC) used 15 vCPU-hours.", "A calculation may also rest on runs that weren't added for it.", "Its runs, timed or not, include those on its pure end members."]}}